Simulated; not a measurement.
{"formula": "TiCoP", "space_group": "Pnma", "property": "surface energy and work function", "of": {"face": "(0 0 1)", "termination": "Ti, with P at 0.40 Å beneath it as cut"}, "method": {"name": "r²SCAN on a slab", "program": "dft", "known_error": "In our r²SCAN tests, work functions were 0.2 eV too low on average and up to 0.7 (37 faces of 16 crystals), and five elements' mean surface energies within 21% of measurement; compounds' are untested."}, "notes": ["The slab has no spin, so any moment that Co would take up at the face is left out.", "The surface stress is rough: in our test on one face of a metal, it went from 0.8 to 1.9 N/m with the mesh and the thickness.", "The cut breaks 28.3 Ti–Co (2.67 to 2.69 Å), 18.9 Ti–P (2.56 Å), 9.4 Co–P (2.29 Å) and 9.4 Ti–Ti (3.15 Å) bonds per nm², for the two new faces together.", "The slab is bare and stoichiometric. A learned potential (PET-OMat) chose its cut and starting positions, from which r²SCAN relaxed it. A reconstruction may have been missed, and no other thickness was tried."], "structure": {"cell": {"a": 6, "b": 3.533, "c": 6.788}, "sites": [["Ti", "4c", 0.0234, 0.25, 0.179], ["Co", "4c", 0.1388, 0.25, 0.5626], ["P", "4c", 0.2678, 0.25, 0.8794]], "relaxed_in": "r²SCAN", "starting_structure": "a calculated one from the Materials Project", "slab": {"atoms": 24, "thickness_A": 13.6, "surface_cell": {"a": 3.53, "b": 6.0, "gamma": 90.0}}}, "values": {"surface_energy_J_per_m2": 2.83, "work_function_eV": 3.72, "tensile_surface_stress_averaged_over_directions_N_per_m": 3.0, "outer_atoms_move_out_from_slab_middle_A": {"Ti": -0.1}}, "ground_state": {"method": "r²SCAN", "program": "dft", "energy_above_hull_meV_per_atom": 0, "magnetic_order": "none"}, "notes_on_the_results": {"notes": ["Another cut of this face gives 2.7 J/m²."]}, "run_times": {"this_property": ["The learned potential PET-OMat, first guess at the structure, which DFT may not use (12 atoms): 20 s on 4 vCPUs (AMD EPYC).", "The learned potential PET-OMat, screening and relaxations of candidate slabs, 3 runs (at most 112 atoms): from 34 s (1 face) to 4.2 min (13 faces) on 16 vCPUs, summing to 5.7 min.", "r²SCAN relaxation in a fixed cell, 4 runs (cell with vacuum): from 29 s (24 atoms, 66 k-points, 5 steps) to 86 s (60 atoms, 24 k-points, 5 steps) on 16 vCPUs (AMD EPYC), summing to 3.4 min.", "r²SCAN single point, 7 runs: from 18 s (12 atoms, 1,408 k-points) to 83 s (60 atoms, 48 k-points, cell with vacuum) on 16 vCPUs (AMD EPYC), summing to 4.8 min.", "Together these used 3.7 vCPU-hours.", "These runs were for 4 cuts of its faces together."]}}